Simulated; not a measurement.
{"formula": "W3MoTe2Se6", "space_group": "P3m1", "property": "refractive index and optical absorption", "method": {"name": "r²SCAN with spin–orbit coupling, by independent particles, with the shift that would give HSE06's gap without the coupling, and without excitons, local fields or phonons", "program": "dft", "known_error": "In our tests it missed 15 measured gaps of compounds of Tl, Pb or Bi by 0.4 eV on average, mostly too low, and eight refractive indices were 4% too high."}, "notes": ["Each transition is smeared by 0.1 eV, which limits how well an onset is placed.", "Local fields would lower the index and the absorption most for light polarised perpendicular to its layers. In our tests on four layered semiconductors, that index less the one within the layers was 0.2 to 0.6 too high, so a large birefringence may be half the real one, and a small one many times too small or of the wrong sign.", "The remaining notes are on the crystal's structure and ground state.", "Without spin–orbit coupling, a narrow gap in r²SCAN+rVV10 of a compound of Sb, Te, Hg or Tl can be too wide as well as too narrow.", "With spin–orbit coupling a gap in r²SCAN+rVV10 is usually too narrow, so it needn't be nearer the real one than the gap without."], "caution": "Some of these results are doubtful; see the notes after them.", "values": {"refractive_index_at_long_wavelengths": 3.66, "electronic_permittivity": 13.4, "refractive_index_at_589_nm": 4.28, "refractive_index_at_589_nm_by_polarisation": {"across c": 4.63, "along c": 3.49}, "birefringence_at_long_wavelengths": 0.763, "birefringence_at_589_nm": 1.141, "abbe_number": null, "onset_of_direct_absorption_at_1_per_μm_eV": 1.27, "onset_above_band_gap_eV": 0.58, "onset_of_direct_absorption_at_10_per_μm_eV": 1.79, "direct_absorption_at_589_nm_per_μm": 16, "efficiency_of_an_ideal_solar_cell_0.5_μm_thick_by_direct_absorption_percent": 14.0}, "structure": {"cell": {"a": 3.357, "c": 26.826}, "sites": [["W", "1a", 0, 0, 0], ["W", "1a", 0, 0, 0.4993], ["W", "1b", "1/3", "2/3", 0.7425], ["Mo", "1b", "1/3", "2/3", 0.2566], ["Te", "1b", "1/3", "2/3", 0.0699], ["Te", "1b", "1/3", "2/3", 0.9301], ["Se", "1a", 0, 0, 0.1954], ["Se", "1a", 0, 0, 0.3177], ["Se", "1a", 0, 0, 0.6812], ["Se", "1a", 0, 0, 0.8039], ["Se", "1b", "1/3", "2/3", 0.438], ["Se", "1b", "1/3", "2/3", 0.5607]], "relaxed_in": "r²SCAN+rVV10", "starting_structure": "a calculated one from the Alexandria database"}, "ground_state": {"method": "r²SCAN+rVV10", "program": "dft", "energy_above_hull_meV_per_atom": 45, "magnetic_order": "none"}, "notes_on_the_results": {"notes": ["Every transition is moved up by 0.29 eV, which without the coupling would make the least direct gap 0.90 eV, as in HSE06. The coupling narrows r²SCAN's least direct gap by 0.22 eV, to 0.40 eV, which the shift makes 0.68 eV. It narrows r²SCAN's band gap by 0.22 eV, and the same change turns the 0.90 eV in HSE06 into 0.68 eV.", "Direct absorption that is under 1 per μm, but can still matter in a thick piece, begins at the least direct gap of 0.68 eV.", "Some polarisation reaches 1 per μm at 1.25 eV, and at 1.57 eV all of them do, a spread of 0.32 eV. By axis, it is first reached at 1.25 eV across c and 1.57 eV along c.", "Up to 8 eV, the mean ε₂, smoothed by 0.1 eV, has peaks of 15 at 3.0 eV and 14 at 4.9 eV.", "Light of 589 nm lies above the direct gap, so the index there is the real part of a complex one, which we haven't tested and which can change fast with the wavelength. The mean index rises by 0.3071 from 656 to 486 nm, for an Abbe number of 10.7, which doesn't count, since the crystal absorbs at or near those wavelengths.", "Sunlight (AM1.5G) offers 61.0 mA/cm² above the band gap of 0.68 eV, of which a film 500 nm thick on a mirror, with no reflection at its front, absorbs 38.3. With only the radiative loss of a perfect absorber with that gap, a film's efficiency would be 14.0%.", "Without the coupling, by the same functional and shift, absorption would reach 1 per μm at 1.47 eV, which is 0.57 eV above its band gap of 0.90 eV; the spread between polarisations would be 0.42 eV; at 589 nm the absorption would be 14 per μm and the index 4.22; a film's efficiency would be 17.7%.", "The onsets share the error of HSE06's gap. In our tests on 27 semiconductors to which it gave under 1 eV, HSE06 missed the measured gap by 0.2 eV on average.", "The remaining notes are on the crystal's structure and ground state.", "Another structure of this formula, one from the Materials Project in space group P-6m2, lies 20 meV per atom below the crystal."]}, "run_times": {"this_property": ["r²SCAN single point, 2 runs (12 atoms): 11 s (49 k-points) and 24 s (225 k-points) on 4 vCPUs (AMD EPYC).", "r²SCAN single point with band energies (12 atoms, 144 k-points, bands at 65 k-points): 17 s on 16 vCPUs (AMD EPYC).", "r²SCAN single point with band energies (12 atoms, 144 k-points, bands at 12 k-points): 17 s on 4 vCPUs (AMD EPYC).", "HSE06 single point with band energies (12 atoms, 64 k-points, bands at 5 k-points): 64 s on 16 vCPUs (AMD EPYC).", "HSE06 single point (12 atoms, 64 k-points): 31 s on 16 vCPUs (AMD EPYC).", "r²SCAN+SOC single point with band energies (12 atoms, 64 k-points, with a search for the band edges over many further k-points): 16 s on 16 vCPUs (AMD EPYC).", "r²SCAN+SOC single point with independent-particle optics (12 atoms, 144 k-points, 3,888-point k-mesh for the optics, 324 bands): 14 min on 16 vCPUs (AMD EPYC).", "r²SCAN single point with independent-particle optics (12 atoms, 144 k-points, 3,888-point k-mesh for the optics, 162 bands): 2.1 min on 16 vCPUs (AMD EPYC).", "r²SCAN single point with independent-particle optics (12 atoms, 144 k-points, 162 bands, k·p interpolation between the k-points): 63 s on 4 vCPUs (AMD EPYC).", "Together these used 5.1 vCPU-hours."]}}